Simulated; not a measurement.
{"material": "amorphous C₆₄Si₃₆ at 2.152 g/cm³", "family": "covalent amorphous films", "design": {"base": "Si", "second": "C", "second_percent": 64, "third": null, "third_percent": 0, "fourth": null, "fourth_percent": 0, "packing": 79}, "nominal_atomic_percent": {"C": 64.0, "Si": 36.0}, "method": "One cell of this glass, which learned potentials quenched from the melt and DFT then relaxed. One cell's values scatter about the glass's. Springs hindered gas molecules from forming while it was hot, and where there is Si they also hinder any O from bonding to C or H. The density is an input. So fast a quench leaves far more dangling bonds than a real film has, and the composition may really crystallise or unmix. VASP then calculated the cells in r²SCAN+rVV10 at one k-point, without spin. A cell counts as relaxed if no force is over 0.15 eV/Å. A learned potential proposes how the ions follow a strain or a field, and directions in which it slides are pinned. That can leave one cell's modulus a fifth too high. The moduli are Voigt's averages, an upper bound. Neighbours are counted within 0.4 Å of the sum of their covalent radii but not across four-membered rings, and their means are over the atoms other than hydrogen. The mean bond length averages each kind of bond's median, and leaves out bonds to hydrogen. The formation energy is from the elements' crystals and molecules, whose runs had their own cutoff and k-meshes, with no correction. The electrons' responses are plain r²SCAN's. The spectrum is of independent electrons on a finer mesh, with the empty bands raised by HSE06's shift. The index is at 633 nm, from ε∞ in a finite field, with that spectrum's dispersion. A defect's absorption can pull a cell's index below √ε∞.", "check_against_measurements": {"summary": "Against measurements on deposited films, at their measured densities, this method's mean error, and its root-mean-square error in a change, were: Young's modulus 15% high and 31% (9 cases, and 4 with no value); index 31% high and 76% (10 cases, and 7 with no value); dielectric constant κ 4% low and 23% (13 cases, and 1 with no value). Over amorphous materials of all sorts, they were 1% high and 2% for 50 bond lengths, and 1% high and 13% for 53 coordination numbers. The index did no better than predicting no change. No formation energy or thermal conductivity was compared.", "properties": {"Young's modulus": {"bar": "missed, with an error in a change of 31%, against a bar of 22% and 143% for predicting no change", "least_change_taken_as_resolved": "37%"}, "dielectric constant κ": {"bar": "missed, with an error in a change of 23%, against a bar of 15% and 40% for predicting no change", "least_change_taken_as_resolved": "27%"}, "mean bond length": {"bar": "missed, with an error in a change of 2.7% among films, against a bar of 2% and 22% for predicting no change", "least_change_taken_as_resolved": "4%"}, "mean coordination number": {"bar": "missed, with an error in a change of 13% (15% among films), against a bar of 10% and 69% for predicting no change", "least_change_taken_as_resolved": "17%"}}, "failed": {"refractive index": "an error in a change of 76%, against a bar of 3.5% and 18% for predicting no change"}}, "doubts": ["Its gap in r²SCAN is under 0.25 eV on the spectrum's finer mesh, and defect levels often inflate such a cell's ε∞, which here is 11.9."], "atoms_in_the_cell": {"C": 64, "Si": 36}, "density_g_per_cm3": 2.152, "youngs_modulus_gpa": 150.511, "mean_coordination": 3.38, "mean_bond_length_angstrom": 1.819, "formation_energy_ev_per_atom": 0.524, "pressure_gpa": -4.184, "bulk_modulus_gpa": 86.563, "shear_modulus_gpa": 62.184, "electronic_dielectric_constant": 11.873, "hse06_gap_between_levels_at_gamma_ev": 0.695, "failures": [], "structure_from_the_learned_potential": {"cubic_cell_side_angstrom": 11.115, "positions_angstrom": {"C": [[0.593, 6.948, 10.152], [11.059, 8.163, 9.791], [3.055, 6.264, 10.95], [5.548, 10.136, 7.002], [8.231, 10.841, 7.638], [3.42, 9.889, 10.725], [6.762, 4.049, 1.187], [4.928, 5.61, 1.625], [9.278, 9.774, 1.162], [5.608, 4.751, 0.735], [9.056, 6.87, 1.075], [0.947, 1.923, 0.491], [3.258, 2.161, 4.7], [11.09, 5.675, 7.506], [10.053, 2.695, 7.8], [7.478, 3.126, 0.309], [2.118, 7.058, 5.84], [8.245, 9.218, 5.134], [2.343, 7.335, 4.42], [3.725, 6.299, 1.183], [0.169, 8.512, 5.427], [10.24, 10.635, 0.428], [10.331, 1.796, 3.975], [7.583, 0.944, 7.593], [2.197, 9.965, 10.744], [9.821, 2.829, 4.784], [9.922, 8.419, 8.939], [6.893, 9.785, 1.959], [7.638, 4.366, 6.429], [8.387, 3.52, 2.958], [3.269, 6.817, 3.564], [7.483, 5.828, 4.497], [0.227, 11.054, 8.737], [1.61, 6.764, 0.133], [1.438, 3.731, 5.72], [0.596, 2.552, 10.431], [6.428, 10.793, 10.12], [2.385, 3.059, 5.136], [8.724, 6.05, 0.246], [5.543, 9.819, 1.571], [2.143, 9.223, 7.022], [8.11, 4.601, 5.155], [5.491, 10.438, 4.455], [0.516, 7.873, 2.218], [8.497, 2.321, 0.788], [3.422, 8.7, 7.374], [5.057, 10.844, 5.744], [7.922, 10.053, 0.974], [1.574, 7.27, 1.54], [4.554, 6.303, 4.092], [4.692, 9.107, 7.643], [7.276, 4.305, 2.494], [1.372, 8.332, 6.263], [8.967, 2.508, 2.13], [10.0, 1.674, 2.633], [6.695, 5.312, 3.321], [5.409, 5.789, 3.011], [8.836, 3.673, 4.296], [4.866, 6.342, 5.513], [7.586, 10.858, 10.835], [1.299, 3.837, 10.005], [2.902, 6.883, 2.144], [7.119, 7.575, 7.594], [10.03, 6.43, 7.122]], "Si": [[8.557, 7.491, 4.111], [9.784, 8.164, 2.05], [7.062, 9.789, 3.851], [1.97, 4.773, 0.402], [4.071, 6.276, 9.237], [0.42, 9.93, 10.294], [8.883, 5.24, 9.775], [10.578, 1.659, 9.183], [3.928, 1.127, 6.064], [5.964, 0.361, 8.396], [3.183, 3.009, 9.877], [0.065, 0.651, 1.578], [10.931, 2.686, 6.264], [4.687, 10.766, 2.861], [9.072, 0.886, 10.766], [5.623, 7.982, 8.874], [3.657, 6.879, 6.838], [5.136, 4.402, 10.014], [10.021, 9.856, 5.679], [9.902, 10.056, 8.013], [1.456, 10.871, 3.304], [5.206, 9.627, 10.877], [7.287, 9.33, 6.816], [0.145, 5.25, 9.306], [0.216, 0.632, 5.09], [1.128, 8.555, 3.793], [0.976, 5.5, 5.951], [6.582, 6.064, 6.184], [2.586, 2.571, 1.072], [1.739, 10.964, 7.617], [3.622, 1.178, 8.375], [8.786, 7.066, 8.349], [3.181, 1.358, 2.998], [10.351, 6.851, 5.315], [7.243, 3.557, 9.593], [8.223, 2.779, 7.601]]}}, "structure_relaxed_by_dft": {"cubic_cell_side_angstrom": 11.115, "positions_angstrom": {"C": [[0.608, 6.935, 10.136], [11.062, 8.151, 9.773], [3.057, 6.263, 10.946], [5.526, 10.134, 6.987], [8.23, 10.84, 7.667], [3.392, 9.872, 10.682], [6.766, 4.042, 1.214], [4.96, 5.653, 1.625], [9.246, 9.747, 1.165], [5.636, 4.777, 0.745], [9.039, 6.819, 1.068], [0.949, 1.92, 0.5], [3.324, 2.22, 4.699], [11.112, 5.647, 7.489], [10.032, 2.662, 7.805], [7.479, 3.108, 0.351], [2.137, 7.131, 5.825], [8.228, 9.212, 5.112], [2.369, 7.381, 4.41], [3.756, 6.344, 1.174], [0.155, 8.529, 5.379], [10.22, 10.631, 0.451], [10.384, 1.834, 4.021], [7.562, 0.931, 7.59], [2.169, 9.987, 10.763], [9.858, 2.874, 4.806], [9.905, 8.406, 8.945], [6.833, 9.72, 1.942], [7.616, 4.358, 6.437], [8.395, 3.512, 2.987], [3.292, 6.838, 3.563], [7.497, 5.847, 4.517], [0.191, 11.047, 8.752], [1.616, 6.775, 0.125], [1.456, 3.732, 5.741], [0.576, 2.543, 10.436], [6.387, 10.81, 10.121], [2.409, 3.053, 5.151], [8.784, 5.969, 0.232], [5.499, 9.735, 1.526], [2.123, 9.29, 6.972], [8.117, 4.61, 5.174], [5.396, 10.354, 4.438], [0.495, 7.857, 2.209], [8.497, 2.299, 0.833], [3.37, 8.713, 7.43], [5.022, 10.879, 5.743], [7.89, 10.021, 0.978], [1.576, 7.259, 1.531], [4.565, 6.331, 4.105], [4.675, 9.083, 7.608], [7.283, 4.299, 2.522], [1.352, 8.388, 6.242], [8.98, 2.491, 2.171], [10.033, 1.67, 2.682], [6.71, 5.323, 3.332], [5.433, 5.826, 3.015], [8.847, 3.682, 4.32], [4.869, 6.359, 5.544], [7.548, 10.857, 10.85], [1.298, 3.825, 10.003], [2.927, 6.914, 2.134], [7.128, 7.54, 7.59], [10.026, 6.401, 7.092]], "Si": [[8.582, 7.475, 4.124], [9.775, 8.111, 2.029], [6.975, 9.753, 3.873], [1.98, 4.787, 0.393], [4.044, 6.24, 9.219], [0.389, 9.92, 10.304], [8.914, 5.18, 9.754], [10.551, 1.647, 9.212], [4.267, 1.362, 6.051], [5.922, 0.341, 8.375], [3.198, 3.021, 9.871], [0.073, 0.65, 1.593], [10.933, 2.807, 6.296], [4.573, 10.644, 2.854], [9.045, 0.877, 10.794], [5.604, 7.937, 8.822], [3.638, 6.9, 6.884], [5.146, 4.405, 10.032], [10.013, 9.862, 5.666], [9.885, 10.041, 7.997], [1.519, 10.868, 3.282], [5.189, 9.564, 10.803], [7.265, 9.313, 6.826], [0.17, 5.253, 9.288], [0.275, 0.594, 5.09], [1.128, 8.565, 3.753], [1.036, 5.517, 5.967], [6.596, 6.095, 6.207], [2.586, 2.609, 1.077], [1.655, 11.018, 7.583], [3.575, 1.23, 8.273], [8.802, 7.03, 8.332], [3.221, 1.394, 3.002], [10.395, 6.842, 5.316], [7.251, 3.538, 9.621], [8.195, 2.759, 7.603]]}}, "run_times": ["melt and quenches on learned NEPs in LAMMPS, and an anneal on PET-MAD-S 1.6, 6 runs (100 atoms): 2,375 to 4,227 s each on 4 vCPUs (AMD EPYC, Intel Xeon).", "r²SCAN+rVV10 relaxation in VASP, 5 runs (100 atoms): 275 to 1,174 s each on 16 vCPUs (AMD EPYC, Intel Xeon).", "r²SCAN response to a field in VASP, 2 runs (100 atoms): 1,627 to 1,936 s each on 16 vCPUs (AMD EPYC).", "a step, with no result, 2 runs: 8,304 to 9,721 s each on 16 vCPUs (AMD EPYC).", "r²SCAN+rVV10 force constants in VASP (100 atoms): 788 s on 16 vCPUs (Intel Xeon).", "r²SCAN+rVV10 elastic constants in VASP, 5 runs (100 atoms): 887 to 1,320 s each on 16 vCPUs (AMD EPYC, Intel Xeon).", "HSE06 levels in VASP, 3 runs (100 atoms): 72 to 142 s each on 16 vCPUs (AMD EPYC, Intel Xeon).", "r²SCAN optical spectrum in VASP, 3 runs (100 atoms): 331 to 810 s each on 16 vCPUs (AMD EPYC, Intel Xeon).", "r²SCAN response to a field in VASP, with no result: 42 s on 16 vCPUs (AMD EPYC)."]}